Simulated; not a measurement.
{"formula": "Ca5Sb3", "space_group": "P6_3/mcm", "property": "surface energy and work function", "of": {"face": "(0 0 0 1)", "terminations": ["Ca3Sb3, with 2 Ca at 1.73 Å beneath it as cut", "2 Ca, with Ca3Sb3 at 1.73 Å beneath it as cut"]}, "method": {"name": "r²SCAN+rVV10 on a slab", "program": "dft", "known_error": "In our r²SCAN tests on four faces of Fe and Ni, work functions were 0.25 to 1.0 eV too low, and Fe's mean surface energy matched measurement; other magnets' are untested."}, "notes": ["The slab was started in the crystal's magnetic order, and no other was tried at the face.", "The surface stress is rough: in our test on one face of a metal, it went from 0.8 to 1.9 N/m with the mesh and the thickness.", "The cut breaks 17.1 Ca–Sb (3.28 to 3.68 Å) and 11.4 Ca–Ca (3.47 to 3.84 Å) bonds per nm², for the two new faces together.", "The slab's two sides differ, so its energy and stress are their means, and any pair of numbers is in the order of the terminations.", "The slab is bare and stoichiometric. A learned potential (PET-OMat) chose its cut and starting positions, from which r²SCAN+rVV10 relaxed it, with its middle held. A reconstruction may have been missed, and no other thickness was tried.", "The values leave out spin–orbit coupling.", "The remaining notes are on the crystal's structure and ground state.", "A real form can lie above another if it is made at high pressure or temperature. DFT can also misrank two forms, as r²SCAN puts rutile above anatase, and hcp Co above bcc.", "r²SCAN+rVV10 can give a metal moments that are too large, or that the real one lacks, and can choose the wrong order."], "caution": "The crystal's structure or ground state is in some doubt; see the notes after the results.", "values": {"mean_surface_energy_J_per_m2": 0.72, "work_function_eV": [3.49, 2.82], "mean_tensile_surface_stress_averaged_over_directions_N_per_m": 0.2, "outer_atoms_move_out_from_slab_middle_A": [{"Ca": 0.07, "Sb": -0.23}, {"Ca": 0.13}]}, "structure": {"cell": {"a": 9.012, "c": 6.939}, "sites": [["Ca", "4d", "1/3", "2/3", 0], ["Ca", "6g", 0.2519, 0, 0.25], ["Sb", "6g", 0.6114, 0, 0.25]], "relaxed_in": "r²SCAN+rVV10", "starting_structure": "a measured one from the Crystallography Open Database", "slab": {"atoms": 32, "thickness_A": 13.9, "surface_cell": {"a": 9.01, "b": 9.01, "gamma": 120.0}}}, "ground_state": {"method": "r²SCAN+rVV10", "program": "dft", "energy_above_hull_meV_per_atom": 9, "magnetic_order": "ferromagnetic", "kind_of_order_is_decided_in_this_method": false}, "notes_on_the_results": {"notes": ["Another cut of this face gives 0.64 J/m².", "The remaining notes are on the crystal's structure and ground state.", "The crystal lies 9 meV per atom above another structure of this formula, one from the Materials Project in space group Pnma.", "The magnetic order is undecided, since a rougher run with opposed spins, which are slight within the atomic spheres, ended near or below parallel spins and wasn't followed up.", "The ground state's bands, in r²SCAN+rVV10, touch or overlap only slightly, and that functional can close a real gap."]}, "run_times": {"this_property": ["The learned potential PET-OMat, first guess at the structure, which DFT may not use (16 atoms): 9 s on 4 vCPUs (Intel Xeon).", "The learned potential PET-OMat, screening and relaxations of candidate slabs, 3 runs (at most 96 atoms): from 74 s (1 face) to 2.9 min (12 faces) on 16 vCPUs, summing to 5.6 min.", "r²SCAN+rVV10 relaxation in a fixed cell, 6 runs (32 atoms, spin-polarised, cell with vacuum): from 69 s (16 k-points, 5 steps) to 5.0 min (16 k-points, 6 steps) on 16 vCPUs (AMD EPYC), summing to 16 min.", "r²SCAN+rVV10 single point, 8 runs (spin-polarised): from 27 s (16 atoms, 360 k-points) to 7.4 min (32 atoms, 30 k-points, cell with vacuum) on 16 vCPUs (AMD EPYC), summing to 20 min.", "r²SCAN+rVV10 single point with band energies (32 atoms, 30 k-points, bands at 14 k-points, spin-polarised, cell with vacuum): 5.8 min on 16 vCPUs (AMD EPYC).", "Together these used 13 vCPU-hours.", "These runs were for 5 cuts of its faces together."]}}